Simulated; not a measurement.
{"formula": "K2ReH9", "space_group": "P-62m", "property": "band gap", "method": {"name": "HSE06, without phonons or spin–orbit coupling, but for the values that name the coupling", "program": "dft"}, "notes": ["The change that spin–orbit coupling makes to the gap is from HSE06 made self-consistent with it."], "values": {"band_gap_eV": 6.45, "gap_type": "indirect", "valence_top_at": "L", "conduction_bottom_at": "Γ", "least_direct_gap_eV": 6.52, "least_direct_gap_at": "H", "band_gap_with_spin_orbit_eV": 6.33, "least_direct_gap_with_spin_orbit_eV": 6.41}, "structure": {"cell": {"a": 9.508, "c": 5.516}, "sites": [["K", "3f", 0.408, 0, 0], ["K", "3g", 0.7372, 0, 0.5], ["Re", "1a", 0, 0, 0], ["Re", "2d", "1/3", "2/3", 0.5], ["H", "3f", 0.8241, 0, 0], ["H", "6i", 0.1271, 0, 0.2155], ["H", "6k", 0.1435, 0.51, 0.5], ["H", "12l", 0.2228, 0.6909, 0.2786]], "relaxed_in": "r²SCAN", "starting_structure": "a measured one from the Crystallography Open Database"}, "ground_state": {"method": "r²SCAN", "program": "dft", "energy_above_hull_meV_per_atom": 0, "band_gap_eV": 5.66, "band_gap_with_spin_orbit_eV": 5.55, "magnetic_order": "none"}, "notes_on_the_results": {"on_the_method": {"known_error": "In our tests on 19 crystals other than halides to which it gave over 6 eV, HSE06 missed the measured gap, mostly an edge of absorption, by 0.65 eV on average, and was usually too narrow."}}, "run_times": {"this_property": ["HSE06 single point with band energies, 2 runs (36 atoms): 23 s (12 k-points, bands at 4 k-points) and 27 s (16 k-points, bands at 2 k-points) on 16 vCPUs (AMD EPYC).", "HSE06+SOC single point with band energies (36 atoms, 12 k-points, bands at 4 k-points): 89 s on 32 vCPUs (AMD EPYC).", "Together these used 61 vCPU-minutes."]}}